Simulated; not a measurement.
{"formula": "CaCo2O4", "space_group": "Pnma", "property": "point defect", "of": {"defect": "interstitial Ca"}, "method": {"name": "HSE06 supercell at one k-point, with the atoms held where r²SCAN left them after a search in PBEsol, and corrected for its size", "program": "VASP 6.6.1, with our DFT code for the band gap and the permittivities, and pydefect 0.10.1 for the correction"}, "notes": ["Charges from +2 to 0 were calculated, in a supercell of 112 atoms whose images lie 10.5 Å apart. There, at one mean-value k-point, away from Γ, VASP relaxed seven defect structures with PBEsol, and then, with r²SCAN, the best at each charge that the defect held. A relaxation stops, often at its first step in the second functional, once it is predicted to gain under 4 meV more in the first or 8 meV in the second, and that gain is counted. One that runs out of steps may have up to 50 meV left. The size correction (after Kumagai and Oba) uses a static permittivity of 11.4 to 11.6 by axis.", "Only its likeliest places were calculated, so a lower one may have been missed. Only the nearest neighbours are listed, so longer bonds may be left out. The host's Co may turn high-spin beside a defect, which wasn't sought, so lower states may have been missed.", "HSE06 may make the gap of a non-magnetic compound of Co far too wide, as it does pyrite's by over 1 eV, so levels may lie nearer one edge or both than is given.", "The remaining notes are on the crystal's structure and ground state.", "A real form can lie above another if it is made at high pressure or temperature. DFT can also misrank two forms, as r²SCAN puts rutile above anatase, and hcp Co above bcc.", "The gap in r²SCAN is typically 20 to 30% too narrow, by our tests."], "caution": "Some of these results are doubtful; see the notes after them.", "values": {"host_band_gap_eV": 3.56, "stable_charges": [2, 1, 0], "further_charges_may_be_stable": true, "transition_levels": [{"charges": "+2/+1", "above_valence_band_eV": 1.13, "below_conduction_band_eV": 2.42}, {"charges": "+1/0", "above_valence_band_eV": 3.49, "below_conduction_band_eV": 0.07}]}, "structure": {"cell": {"a": 8.763, "b": 2.899, "c": 10.244}, "sites": [["Ca", "4c", 0.2385, 0.25, 0.1638], ["Co", "4c", 0.056, 0.25, 0.3883], ["Co", "4c", 0.0844, 0.25, 0.9024], ["O", "4c", 0.0804, 0.25, 0.5719], ["O", "4c", 0.3026, 0.25, 0.8453], ["O", "4c", 0.3862, 0.25, 0.5235], ["O", "4c", 0.4681, 0.25, 0.288]], "relaxed_in": "r²SCAN", "starting_structure": "a calculated one from the Materials Project"}, "ground_state": {"method": "r²SCAN", "program": "our DFT code", "energy_above_hull_meV_per_atom": 34, "magnetic_order": "none"}, "notes_on_the_results": {"notes": ["VASP then ran HSE06 on three of the defect's structures and on the perfect cell, with the atoms held. Those are the states that were stable in r²SCAN or might become so, and the hybrid hasn't tested any other charge. The valence-band top is the perfect cell's highest level, moved by r²SCAN's step from its k-point to the true top, and the gap of 3.6 eV is HSE06's by our DFT code.", "As the Fermi level rises through the gap, the defect's charge goes from +2 to +1, then 0. (+2/+1) lies 1.13 eV above the valence-band top and 2.42 eV below the conduction-band bottom. (+1/0) lies 3.49 eV above the valence-band top and 0.07 eV below the conduction-band bottom. No negative state was found to be stable in the gap.", "Counting from the valence-band top, the study from r²SCAN's energies, in the same gap, has (+2/+1) at 1.61 eV; (+1/0) at 3.16 eV.", "At a charge of +2, it has 5 O at 1.98 to 2.16 Å, 1 Co at 2.33 Å and 1 Ca at 2.40 Å. At a charge of +1, with one unpaired electron and 82% of the atoms' spin on one Co, it has 5 O at 1.98 to 2.16 Å and 1 Co at 2.31 Å. At a charge of 0, it has 4 O at 2.05 to 2.15 Å and 1 Co at 2.21 Å, and one Co atom has moved 1.1 Å away from it.", "At a charge of 0, HSE06 leaves a force of 0.7 eV/Å, net of any in the perfect cell, on an atom, so that state might gain up to some tenths of an eV by relaxing.", "No run was made at a negative charge, since the search stops where PBEsol shows no level of the defect's own for more electrons, so such a state isn't ruled out.", "The remaining notes are on the crystal's structure and ground state.", "The crystal lies 34 meV per atom above another structure of this formula, one from the Materials Project in space group Pmmn."], "on_the_method": {"known_error": "This sort of defect wasn't checked systematically, but donors' levels deeper than 0.1 eV were 0.3 eV from measured ones on average, and anion vacancies' 0.5 eV."}}, "run_times": {"this_property": ["Our DFT code, r²SCAN single point (28 atoms, 40 k-points): 13 s on 4 vCPUs (AMD EPYC).", "Our DFT code, HSE06 single point with band energies (28 atoms, 81 k-points, bands at 4 k-points): 5.1 min on 16 vCPUs (AMD EPYC).", "Our DFT code, r²SCAN single point with band energies (28 atoms, 108 k-points, bands at 4 k-points): 30 s on 4 vCPUs (AMD EPYC).", "Our DFT code, r²SCAN DFPT Γ-point phonons, permittivity and Born charges with their ground state (28 atoms, 108 k-points, further k-points of its own for the field's response): 1.9 min on 16 vCPUs (AMD EPYC).", "pydefect, finite-size charge corrections, 9 runs: 2 to 4 s each on 4 vCPUs (AMD EPYC), summing to 27 s.", "Its runs, timed or not, include those on the perfect crystal, and the semilocal search for the defect's structures."]}}